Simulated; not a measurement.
{"material": "amorphous SiO₂/largely crystalline HfO₂ with an oxide layer of 50% Dy and 50% Gd, at 3.6×10¹⁴ cations/cm²", "family": "thinner and thicker dipole layers between amorphous silica and largely crystalline hafnia", "design": {"dopant": "Dy", "codopant": "Gd", "share": 50, "cations": 4}, "added_cations_1e14_per_cm2": {"Dy": 1.81, "Gd": 1.81}, "method": "Learned potentials made this structure. NEP89 quenched the two films, and PET-MAD relaxed them, and then, with every mass set to 25 u, melted the middle of the stack at 5000 K, held it at 3200 K for 4.5 ps, cooled it to 1400 K in 9 ps and then to 100 K, and relaxed it. r²SCAN in VASP at 420 eV (PAW, Γ point, dipole correction) then relaxed it for up to 12 steps, towards 0.12 eV/Å. Atoms tagged 0 stayed where the potentials put them, and those tagged 2 moved as one body. A threshold shift is the vacuum step of a blank, which is the same stack with a layer of HfO₂, less this stack's. The learned potential is poor for open 4f shells, so it melted Y in place of Dy, and only the DFT relaxation tells the two apart. There Dy is trivalent, with its 4f electrons held in the core, so their levels are left out of the gap. The learned potential is poor for open 4f shells, so it melted Y in place of Gd, and only the DFT relaxation tells the two apart. There Gd is trivalent, with its 4f electrons held in the core, so their levels are left out of the gap. Our DFT code has no PAW file of Eu, Gd or Yb with 4f in the core, so VASP calculated these cells. The undoped ones are our DFT code's. The blank's layer has as many cations as this one. What HSE06 adds to the blank is taken from a blank with eight. No cell was tested for whether bonds still join the silica to the hafnia.", "check_against_measurements": "At this dose the method failed its check. With La, Al and Y, mean shifts from the blank were 0.165 V off, where predicting no shift gives 0.166, though the three came out in the measured order. From the stack with no layer, which wasn't the check's zero, they were 0.05 V off. The measured values were interpolated or scaled from other doses, and the other elements and quantities are unchecked at this one. Measured with Dy alone, in other stacks: about −0.25 V from a 1 nm cap, of which an unknown share reached the interface (Van Elshocht et al., Journal of Vacuum Science and Technology B 27, 209, 2009). Measured with Gd alone, in other stacks: about −0.35 V from a cap of unknown dose, though +0.11 V without the gate's silicon overlayer (Caraveo-Frescas et al., Applied Physics Letters, 2012).", "limits": "There is no silicon channel, gate metal or fixed charge, and the layer was put at the interface by hand. The potentials have no explicit long-range electrostatics. PET-MAD's energies favour large dipoles more than r²SCAN's do, so it probably exaggerates differences between layers. The slab's free faces can set its gap. The melt's height is fixed by an assumed volume for each oxide, which the added thickness mostly repeats.", "note": "This is one small glass. Its step scatters from glass to glass by 0.6 to 1.2 V, depending on the layer, so only the mean of many is a prediction. A state's shares are of its weight inside VASP's PAW spheres, and another division would give other shares.", "caution": "Some of these results are doubtful; see the notes after them.", "zero_of_the_shifts": "The blank only adds HfO₂ to HfO₂, which should shift nothing, yet its vacuum step lies 0.21 ± 0.05 V from that of the stack with no layer, for an unknown cause. So the zero of these shifts is unsure by about that much, and those from the blank were mostly more negative than the measured ones.", "threshold_shift_of_all_cells_V": {"mean": -0.305, "standard_error": 0.072, "cells": 127, "mean_from_the_stack_with_no_layer": -0.09}, "r2SCAN": {"vacuum_step_hafnia_less_silica_eV": -0.445, "slab_gap_eV": 4.125, "highest_filled_state_shares": {"O": 0.93, "Si": 0.0, "Hf": 0.07, "Dy": 0.0, "Gd": 0.0}, "lowest_empty_state_shares": {"O": 0.28, "Si": 0.07, "Hf": 0.34, "Dy": 0.13, "Gd": 0.18}, "threshold_shift_V": -0.218, "largest_force_left_eV_per_angstrom": 0.29, "dopants": {"Dy": {"effective_coordination_number": 5.33, "oxygen_bond_angstrom": 2.245, "share_of_its_oxygens_on_Si": 0.36, "share_of_its_oxygens_on_Hf": 0.82}, "Gd": {"effective_coordination_number": 5.11, "oxygen_bond_angstrom": 2.271, "share_of_its_oxygens_on_Si": 0.45, "share_of_its_oxygens_on_Hf": 0.64}}, "Si_O_Si_bridges": 42, "oxygens_on_one_Si": 12, "O_O_bonds": 0}, "structure_from_the_learned_potentials": {"cell_angstrom": [10.5, 10.5, 28.0], "elements": "O O O O O O O O O Si O O Si Si O Si Si Si O O O O O O O Si O O O O O Si O O O O O O O O O O Si Si Si O Si O O O Si O O O Si Si O O Si Si Si O Si O Si Si O O Si O Si Si O Hf O O Hf Hf Hf O O Hf Hf O O O O Hf O O O O Hf Hf Hf Hf Hf O O O O Hf Hf O O O Hf O Hf O O O Hf Hf O O Hf O O Hf O Hf O O O Hf Hf O O O O O O Hf O O O O O O O O O O Dy O Dy O Gd Gd O O O O", "tags": "0110111011010100010100100010011100100001110011011111110100010000010011112111221212211112112211111122211222221222112122222212122111112212221211111111111111", "positions_angstrom": [[2.528, 2.356, 7.893], [2.879, 7.902, 11.163], [9.663, 0.717, 10.513], [9.384, 2.866, 5.62], [2.695, 1.909, 12.397], [4.6, 1.468, 14.009], [1.493, 7.85, 14.084], [5.701, 1.542, 8.279], [5.315, 2.056, 11.01], [1.74, 7.88, 10.05], [9.777, 0.232, 5.89], [0.835, 6.668, 10.606], [1.121, 2.605, 8.667], [1.315, 2.593, 11.798], [4.651, 5.591, 5.351], [5.046, 5.304, 8.505], [5.757, 1.38, 6.666], [10.061, 9.786, 9.854], [10.267, 6.33, 7.706], [7.892, 1.769, 12.428], [6.161, 8.542, 8.008], [0.676, 4.146, 8.511], [4.85, 7.436, 12.812], [8.3, 8.687, 6.339], [2.06, 7.514, 8.491], [2.782, 2.344, 6.275], [3.945, 9.97, 12.461], [6.246, 7.569, 5.565], [6.214, 5.723, 7.473], [9.413, 8.658, 10.811], [1.126, 9.393, 9.941], [0.128, 5.384, 11.242], [2.756, 3.814, 5.587], [6.211, 10.37, 6.191], [7.597, 2.195, 9.858], [10.495, 1.789, 7.826], [9.468, 9.701, 8.345], [2.093, 6.323, 6.182], [4.251, 1.66, 6.053], [5.078, 8.918, 10.457], [1.283, 2.205, 10.216], [7.208, 7.545, 10.264], [6.706, 8.83, 6.511], [8.045, 3.649, 6.207], [4.224, 8.524, 11.786], [2.292, 0.038, 14.362], [3.29, 5.213, 6.169], [3.175, 0.48, 18.811], [0.197, 2.163, 12.835], [4.878, 6.596, 9.437], [3.309, 0.686, 13.262], [5.595, 4.003, 9.293], [7.344, 10.2, 10.957], [1.308, 4.288, 11.717], [1.117, 7.121, 7.22], [8.153, 1.125, 10.954], [1.428, 1.684, 5.626], [7.371, 4.934, 5.379], [9.78, 4.975, 8.472], [5.19, 1.92, 15.539], [6.162, 5.963, 5.868], [6.855, 2.518, 6.23], [9.676, 9.382, 6.774], [8.59, 4.231, 7.647], [10.389, 1.69, 6.194], [5.838, 7.912, 9.458], [3.717, 4.89, 7.7], [0.492, 8.458, 6.529], [7.866, 8.692, 11.279], [9.463, 5.039, 10.108], [5.993, 2.455, 9.59], [1.355, 9.22, 14.872], [3.478, 9.208, 22.649], [3.353, 4.586, 16.774], [1.075, 3.854, 15.347], [10.211, 2.935, 18.485], [1.729, 2.807, 22.219], [1.73, 8.056, 22.217], [0.139, 4.352, 17.123], [6.981, 6.767, 22.586], [8.554, 8.579, 17.276], [3.478, 5.392, 21.118], [5.229, 8.055, 22.218], [8.738, 0.714, 16.88], [2.033, 3.542, 17.878], [9.102, 3.39, 15.854], [7.049, 6.099, 18.931], [10.483, 0.142, 21.118], [5.823, 8.604, 17.926], [0.152, 8.173, 18.512], [10.477, 3.958, 22.642], [5.228, 9.522, 20.829], [1.613, 1.709, 18.535], [5.013, 6.672, 14.687], [5.17, 6.791, 18.499], [7.078, 9.95, 17.268], [7.421, 4.376, 16.261], [6.926, 5.847, 14.774], [10.48, 6.768, 22.585], [3.481, 1.518, 22.591], [1.73, 4.271, 20.827], [6.14, 2.607, 12.738], [10.366, 9.811, 17.233], [8.732, 9.526, 20.825], [1.732, 1.545, 20.637], [8.733, 6.797, 20.631], [8.729, 2.805, 22.212], [10.48, 9.209, 22.643], [8.514, 1.927, 18.551], [6.976, 3.956, 22.638], [5.226, 1.543, 20.631], [6.98, 1.516, 22.582], [8.901, 6.92, 18.492], [1.762, 6.986, 18.524], [5.229, 6.794, 20.634], [7.232, 3.254, 17.895], [5.228, 2.806, 22.212], [8.729, 4.274, 20.824], [8.735, 1.546, 20.629], [10.479, 5.391, 21.117], [1.732, 6.793, 20.634], [6.98, 0.14, 21.116], [7.168, 0.344, 18.972], [3.479, 3.959, 22.645], [4.119, 2.768, 16.342], [6.978, 5.391, 21.117], [3.479, 0.141, 21.123], [1.625, 5.937, 16.766], [5.583, 0.536, 16.295], [7.674, 8.144, 12.748], [3.488, 5.522, 18.821], [1.03, 1.051, 16.746], [1.732, 9.52, 20.825], [8.731, 8.058, 22.214], [6.41, 2.86, 14.983], [3.479, 6.766, 22.589], [10.48, 1.517, 22.589], [5.227, 4.272, 20.823], [6.384, 4.422, 12.378], [6.98, 9.207, 22.642], [3.426, 8.033, 18.555], [5.226, 5.552, 16.814], [0.035, 5.638, 18.954], [4.548, 8.225, 15.625], [3.777, 9.634, 17.162], [9.94, 5.674, 12.682], [1.402, 5.691, 14.163], [3.482, 5.369, 14.79], [10.411, 1.813, 14.935], [7.74, 6.019, 12.74], [10.375, 9.894, 15.054], [1.714, 8.966, 16.484], [10.462, 0.367, 18.997], [8.948, 5.654, 16.928]]}, "structure_after_r2SCAN": {"cell_angstrom": [10.5, 10.5, 28.0], "elements": "O O O O O O O O O Si O O Si Si O Si Si Si O O O O O O O Si O O O O O Si O O O O O O O O O O Si Si Si O Si O O O Si O O O Si Si O O Si Si Si O Si O Si Si O O Si O Si Si O Hf O O Hf Hf Hf O O Hf Hf O O O O Hf O O O O Hf Hf Hf Hf Hf O O O O Hf Hf O O O Hf O Hf O O O Hf Hf O O Hf O O Hf O Hf O O O Hf Hf O O O O O O Hf O O O O O O O O O O Dy O Dy O Gd Gd O O O O", "tags": "0110111011010100010100100010011100100001110011011111110100010000010011112111221212211112112211111122211222221222112122222212122111112212221211111111111111", "positions_angstrom": [[2.528, 2.356, 7.893], [2.773, 7.916, 11.124], [9.557, 0.791, 10.529], [9.384, 2.866, 5.62], [2.3, 2.189, 12.501], [4.344, 1.737, 13.769], [1.183, 8.254, 13.789], [5.701, 1.542, 8.279], [5.173, 2.077, 10.977], [1.64, 7.941, 10.01], [9.777, 0.232, 5.89], [0.624, 6.819, 10.536], [1.121, 2.605, 8.667], [1.025, 2.826, 11.72], [4.651, 5.591, 5.351], [5.046, 5.304, 8.505], [5.757, 1.38, 6.666], [9.969, 9.86, 9.873], [10.267, 6.33, 7.706], [7.711, 1.855, 12.56], [6.161, 8.542, 8.008], [0.676, 4.146, 8.511], [4.71, 7.924, 12.793], [8.3, 8.687, 6.339], [2.06, 7.514, 8.491], [2.782, 2.344, 6.275], [3.539, 10.277, 12.162], [6.246, 7.569, 5.565], [6.214, 5.723, 7.473], [9.249, 8.764, 10.809], [1.034, 9.455, 9.949], [-0.115, 5.553, 11.166], [2.756, 3.814, 5.587], [6.211, 10.37, 6.191], [7.525, 2.33, 9.967], [10.495, 1.789, 7.826], [9.468, 9.701, 8.345], [2.093, 6.323, 6.182], [4.251, 1.66, 6.053], [4.857, 9.09, 10.28], [1.232, 2.257, 10.212], [6.986, 7.704, 10.473], [6.706, 8.83, 6.511], [8.045, 3.649, 6.207], [4.004, 8.814, 11.641], [2.23, 0.195, 14.372], [3.29, 5.213, 6.169], [2.568, 1.041, 18.378], [-0.273, 2.454, 12.527], [4.868, 6.618, 9.424], [3.035, 0.925, 13.147], [5.553, 4.006, 9.282], [7.21, 10.379, 10.983], [1.075, 4.495, 11.614], [1.117, 7.121, 7.22], [8.087, 1.265, 11.057], [1.428, 1.684, 5.626], [7.371, 4.934, 5.379], [9.78, 4.975, 8.472], [4.67, 2.375, 15.305], [6.162, 5.963, 5.868], [6.855, 2.518, 6.23], [9.676, 9.382, 6.774], [8.59, 4.231, 7.647], [10.389, 1.69, 6.194], [5.723, 7.999, 9.465], [3.717, 4.89, 7.7], [0.492, 8.458, 6.529], [7.746, 8.909, 11.382], [9.31, 5.102, 10.026], [5.928, 2.469, 9.596], [0.973, 9.579, 14.62], [2.85, 9.844, 22.138], [2.806, 5.028, 16.473], [0.196, 4.286, 14.965], [9.698, 3.491, 18.269], [1.101, 3.443, 21.708], [1.102, 8.692, 21.705], [-0.479, 4.84, 16.808], [6.353, 7.403, 22.074], [7.957, 9.049, 16.788], [2.85, 6.028, 20.607], [4.602, 8.691, 21.706], [8.16, 1.129, 16.338], [1.424, 4.027, 17.441], [8.394, 3.702, 16.003], [6.429, 6.638, 18.342], [9.855, 0.778, 20.607], [5.271, 9.263, 17.765], [-0.5, 8.731, 18.114], [9.849, 4.594, 22.131], [4.6, 10.158, 20.318], [0.974, 2.219, 18.077], [4.544, 6.916, 14.535], [4.54, 7.411, 17.949], [6.516, 10.444, 16.902], [6.744, 4.931, 16.237], [6.39, 6.145, 14.513], [9.852, 7.404, 22.074], [2.853, 2.154, 22.08], [1.102, 4.907, 20.316], [5.948, 2.787, 12.666], [9.75, 10.286, 16.793], [8.104, 10.162, 20.314], [1.104, 2.181, 20.126], [8.105, 7.433, 20.12], [8.101, 3.441, 21.7], [9.852, 9.845, 22.132], [7.987, 2.498, 17.994], [6.349, 4.592, 22.127], [4.598, 2.179, 20.12], [6.353, 2.152, 22.071], [8.305, 7.471, 18.028], [1.162, 7.613, 17.99], [4.601, 7.43, 20.122], [6.518, 3.77, 17.794], [4.6, 3.442, 21.701], [8.101, 4.91, 20.313], [8.107, 2.182, 20.118], [9.851, 6.027, 20.606], [1.104, 7.429, 20.122], [6.352, 0.776, 20.605], [6.661, 0.966, 18.493], [2.852, 4.595, 22.133], [3.484, 3.173, 15.97], [6.35, 6.027, 20.605], [2.852, 0.777, 20.611], [1.065, 6.381, 16.288], [4.991, 0.975, 16.048], [7.602, 8.443, 12.875], [2.865, 6.126, 18.291], [0.428, 1.515, 16.293], [1.104, 10.156, 20.314], [8.103, 8.694, 21.702], [5.923, 3.302, 14.835], [2.851, 7.402, 22.077], [9.852, 2.153, 22.077], [4.599, 4.908, 20.311], [6.196, 4.54, 12.131], [6.352, 9.843, 22.131], [2.82, 8.622, 18.273], [4.742, 5.769, 16.469], [-0.533, 6.241, 18.469], [4.067, 8.211, 15.858], [3.212, 10.183, 16.871], [9.602, 5.915, 12.527], [0.903, 6.118, 13.995], [2.994, 5.67, 14.462], [9.606, 2.259, 14.604], [7.382, 6.29, 12.565], [10.023, 10.305, 14.624], [1.154, 9.294, 16.265], [9.821, 0.911, 18.487], [8.381, 6.163, 16.498]]}, "notes_on_the_results": {"known_limit": "Where our DFT code holds a lanthanide's 4f shell in the core, it uses pslibrary's PAW files with an added f projector. That projector was set by agreement with VASP, so a repeat in VASP isn't wholly independent. "}, "run_times": ["melt and quench of 2 cells with the learned potential PET-MAD, 64 runs (154 atoms): 1,922 to 4,210 s each on 4 vCPUs (AMD EPYC, Intel Xeon).", "r²SCAN relaxation in VASP, 128 runs (154 atoms): 624 to 10,352 s each on 16 vCPUs (AMD EPYC, Intel Xeon).", "HSE06 single point in VASP, 4 runs (154 atoms): 999 to 1,909 s each on 16 vCPUs (AMD EPYC, Intel Xeon)."]}